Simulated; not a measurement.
{"formula": "PtInAl", "space_group": "Pnma", "property": "electric field gradients and quadrupole couplings", "method": {"name": "r²SCAN", "program": "dft", "known_error": "These runs use's own PAW data, which differ from the ground state's."}, "notes": ["The gradients are for atoms at rest. Vzz is the tensor's principal value of largest size. A coupling is the size of eQVzz/h, for the isotope's tabulated quadrupole moment Q (Stone, IAEA, INDC(NDS)-0833, 2021).", "Spin–orbit coupling is left out, which can move the gradients at and beside Pt and In. In our tests it moved some heavy elements' by next to nothing, and Bi's in Bi₂Se₃ by over half.", "We haven't compared a gradient at Pt with measurement, so the known error doesn't cover it."], "caution": "Some of these results are doubtful; see the notes after them.", "structure": {"cell": {"a": 6.568, "b": 3.952, "c": 8.187}, "sites": [["Pt", "4c", 0.2283, 0.25, 0.1385], ["In", "4c", 0.4551, 0.25, 0.8381], ["Al", "4c", 0.3587, 0.25, 0.4474]], "relaxed_in": "r²SCAN", "starting_structure": "a calculated one from the Alexandria database"}, "values": {"sites": {"Pt": {"Vzz_1e21_V_per_m2": -17.6, "asymmetry": 0.65, "Vzz_axis": "towards a neighbouring Al"}, "In": {"Vzz_1e21_V_per_m2": 3.81, "asymmetry": 0.79, "isotope": "115In", "quadrupole_coupling_size_MHz": 71.1, "highest_NQR_line_MHz": 11.2}, "Al": {"Vzz_1e21_V_per_m2": -0.51, "asymmetry": 0.99, "isotope": "27Al", "quadrupole_coupling_size_MHz": 1.81, "highest_NQR_line_MHz": 0.478}}}, "ground_state": {"method": "r²SCAN", "program": "dft", "energy_above_hull_meV_per_atom": 97, "magnetic_order": "none"}, "notes_on_the_results": {"notes": ["By Löwdin's projections in the DFT code, Pt's d orbitals hold 9.03 electrons, and dxy + dx²−y² − (dxz + dyz)/2 − dz² is +0.03, with z along the axis of Vzz. These counts move charge from anions to cations, so they compare only between sites with like neighbours, and to about 0.03 electron. A positive imbalance makes Vzz more positive, but uneven p orbitals, which aren't counted, often outweigh it.", "The gradient at Pt is what is left of large parts that cancel.", "At In and Al, a coarser mesh of k-points may change the gradient by up to a quarter, or by 0.04 × 10²¹ V/m² where it is small.", "Where the asymmetry is near 1, Vzz's sign and axis say little."]}, "run_times": {"this_property": ["r²SCAN single point with electric field gradients (12 atoms, 924 k-points): 2.3 min on 4 vCPUs (Intel Xeon).", "r²SCAN single point with electric field gradients on a coarser k-mesh as a check (12 atoms, 420 k-points): 22 s on 4 vCPUs (Intel Xeon).", "r²SCAN single point (12 atoms, 420 k-points): 19 s on 16 vCPUs (Intel Xeon).", "Together these used 16 vCPU-minutes."]}}